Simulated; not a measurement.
{"formula": "ReAlSi", "space_group": "P4/nmm", "property": "relaxed structure and formation energy", "method": {"name": "r²SCAN", "program": "our DFT code", "known_error": "On alloys and other crystals with few anions or none in our tests, it missed measured formation enthalpies by 0.05 eV per atom and volumes by 1.5% on average. Its competing phases and elements may have used any of our builds. Put on one zero, their energies agreed within 0.13 meV per atom in nine of ten, but about one magnetic run in fifty ended in another state."}, "notes": ["A learned potential took the relaxation's first steps, and DFT finished it. No distortion of lower symmetry was looked for, except any that an order of spins or orbitals brings, so the crystal may be unstable against one.", "The values with spin–orbit coupling rest on a further run, with no atom moved. All the others leave it out. In our tests on six compounds, our DFT code and VASP differed by 0.01 eV per atom on average in the coupling's effect on the formation energy.", "The hull is built from a list of measured and predicted phases of these elements, in the same method. Most of those were relaxed by a learned potential and then loosely by DFT, which in a few left the potential's cell as it was.", "In our tests the cohesive energies of 22 transition metals missed by 0.4 eV per atom on average, and a compound carries its elements' errors in proportion.", "The formation energy is relative to hcp Re, fcc Al and diamond Si.", "In an intermetallic compound, boride, carbide or silicide of a transition metal, the gap in r²SCAN can be too wide as well as too narrow."], "caution": "Some of these results are doubtful; see the notes after them.", "structure": {"origin_choice": 2, "cell": {"a": 3.174, "c": 8.043}, "sites": [["Re", "2c", 0.25, 0.25, 0.2314], ["Al", "2c", 0.25, 0.25, 0.5896], ["Si", "2c", 0.25, 0.25, 0.9152]], "relaxed_in": "r²SCAN", "before_relaxation": {"source": "a calculated one from the Open Quantum Materials Database", "space_group": "P4/nmm", "origin_choice": 2, "cell": {"a": 3.195, "c": 8.078}, "sites": [["Re", "2c", 0.25, 0.25, 0.2322], ["Al", "2c", 0.25, 0.25, 0.5885], ["Si", "2c", 0.25, 0.25, 0.915]]}}, "values": {"formation_energy_eV_per_atom": -0.523, "energy_above_hull_meV_per_atom": 0, "cohesive_energy_eV_per_atom": 5.79, "band_gap_eV": 0.57, "gap_is_direct": false, "least_direct_gap_eV": 1.31, "density_g_per_cm3": 9.89, "volume_Å3_per_atom": 13.5, "magnetic_order": "none", "formation_energy_with_spin_orbit_eV_per_atom": -0.489, "band_gap_with_spin_orbit_eV": 0.49, "least_direct_gap_with_spin_orbit_eV": 1.0, "dimensions_of_bonding": 3, "is_polar": false, "nearest_neighbours_Å": {"Re–Si": 2.53, "Al–Si": 2.62}, "neighbours": {"Re": "5 Si (4 at 2.53 and 1 at 2.54 Å), 5 Al (4 at 2.67 and 1 at 2.88 Å) and 4 Re at 3.17 Å", "Al": "1 Si at 2.62 Å, 5 Re (4 at 2.67 and 1 at 2.88 Å) and 4 Al at 2.67 Å", "Si": "5 Re (4 at 2.53 and 1 at 2.54 Å), 1 Al at 2.62 Å and 4 Si at 2.63 Å"}, "lowest_mixture_of_other_formulas": [{"formula": "Re4Si7", "space_group": "Cm", "share_of_atoms": 0.524, "formation_energy_eV_per_atom": -0.421, "structure_is_from": "the Materials Project"}, {"formula": "Re4Al11", "space_group": "P-1", "share_of_atoms": 0.408, "formation_energy_eV_per_atom": -0.373, "structure_is_from": "the Materials Project"}, {"formula": "ReAl", "space_group": "P4/nmm", "share_of_atoms": 0.068, "formation_energy_eV_per_atom": -0.359, "structure_is_from": "the Materials Project"}], "energy_above_that_mixture_meV_per_atom": -126}, "notes_on_the_results": {"notes": ["With a gap as narrow as this crystal's, r²SCAN can put the wrong valley lowest, as it does in Ge.", "Another structure of this formula, one from the Materials Project in space group I4mm, lies 14 meV per atom above the crystal.", "The relaxed crystal is itself among the listed phases, one from OQMD.", "No moments survive from a start with parallel spins.", "The band gap is indirect, from Γ to a point near k = (0.23, 0.23, 0). The least direct gap lies at Γ. Here k is in the reciprocal axes of the conventional cell."]}, "run_times": {"relaxation_and_ground_state": ["The learned potential PET-MAD, first guess at the structure, which DFT may not use (6 atoms): 11 s on 4 vCPUs (Intel Xeon).", "Our DFT code, r²SCAN single point, 4 runs (6 atoms): from 5 s (128 k-points) to 8 s (432 k-points) on 4 vCPUs (Intel Xeon), summing to 27 s.", "Our DFT code, r²SCAN relaxation (6 atoms, 256 k-points, 6 steps): 9 s on 4 vCPUs (Intel Xeon).", "Our DFT code, r²SCAN single point with band energies, 3 runs (6 atoms, 256 k-points): from 6 s (bands at 11 k-points) to 8 s (bands at 157 k-points) on 4 vCPUs (Intel Xeon), summing to 20 s.", "Our DFT code, r²SCAN+SOC single point with band energies (6 atoms, 128 k-points, bands at 12 k-points): 11 s on 4 vCPUs (Intel Xeon).", "Together these used 5.2 vCPU-minutes."]}}